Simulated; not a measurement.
{"fragment": "O", "formula": "O", "covered_by": "O*, 9 in the cell, or 7.3 a nm²", "face": "tetragonal MoSi₂(112)", "about": "Part of a network of reactions for the thermal atomic layer deposition of MoSi2 on itself. The slab was cut from the crystal at rev-vdW-DF2's lattice (a = 3.215, c = 7.867 Å), and is 8.3 Å thick, with its lowest 57% of atoms held and Si outermost. In rev-vdW-DF2 it had the lowest surface energy of 19 endings of 9 low-index faces that aren't polar, each in its smallest cell, at chemical potentials midway between those of the film's equilibria with its two neighbouring solids. In rev-vdW-DF2's tests of this slab with Cl, CO and an adatom, a finer k-mesh than the energies' moved an energy of adsorption by up to 0.02 eV (1.8%), a wider cell (where the site was the same) by 0.03 eV (2.3%), and more held layers by 0.09 eV (7.4%), where the percentages are of those energies' mean size. Its outer atoms shift off their symmetric places, in patterns that lie within 0.02 eV a cell of one another. The film is taken to be this form of the crystal, though it may grow in another, or be amorphous.", "method": "Plane-wave PAW DFT in our DFT code. rev-vdW-DF2 made the structures and vibrations, from starts that learned potentials proposed, and r²SCAN+rVV10, optB88-vdW and RPBE are single points on those structures. optB88-vdW is close kin to rev-vdW-DF2, so their agreement shows little. RPBE has no dispersion, so it binds large fragments too weakly, to the slab and to each other. A star marks what is adsorbed. Energies are electronic, with no zero-point energy unless they say so. PET-MAD ran with D3 dispersion. The slab is Mo24Si60, with its lowest 48 atoms held, in a cell of 1.24 nm² by 22.5 Å, with a dipole correction. Its k-mesh is 2×2 shifted for structures and 3×3 for energies, which are extrapolated from a Gaussian smearing of 0.2 eV. Each energy had a search for lower electronic states. rev-vdW-DF2's also tested for a magnet, and the other methods have spin only where it found one. In a bond or a structure the slab's atoms are marked (s) and the layer's (l), and z is from the slab's highest atom under the layer alone. Atoms count as bonded within 1.22 times the sum of their covalent radii plus 0.1 Å, and hollows of different stacking aren't told apart. Wavenumbers are with the slab held still, so by the reduced mass the stretch of a bond to one of its atoms is too low, by up to about half where that atom is much the lighter. The layer is held still too, so the stretch of a heavy atom's bond to one of its light atoms can be several times too low. The layer's copies are spectators, and whatever the equation names is added to them. Every structure has that same count, which stay whole on the slab but are arranged anew, and its energy is taken against the layer alone, as its own search arranged it, which needn't be the lowest way. What is added can squeeze the spectators into the rest of a small cell, which can cost more than on a wide face at this coverage. Only a metal atom that is added, bare or in a complex, may bond to spectators, and not if one of its ligands is their like. Any other bond to one counts as another species, and so as another step. Whether such a layer would form, or last at a process's temperature, isn't tested here.", "the_layer_alone_in_rev-vdW-DF2": {"copies_by_their_bonds": {"O to 1 Mo and 2 Si": 5, "O to 2 Si": 4}, "it_rebuilds_the_face": "It moves atoms of the slab by up to about 1.4 Å."}, "known_errors": ["Against 9 binding energies of H, O and small molecules on Ru, Rh and Ir, derived from measurements, the mean absolute error was 0.33 eV (29% of the mean size) in rev-vdW-DF2, 0.49 (43%) in r²SCAN+rVV10, 0.33 (29%) in optB88-vdW and 0.29 (25%) in RPBE. In rev-vdW-DF2, all of them were too strong. RPBE's error is mostly that of NH₃ and two alkanes, which it binds too weakly or not at all. In rev-vdW-DF2, 7 differences between them of over 0.2 eV (0.61 on average) were 25% off, and 100% had the right sign. So rev-vdW-DF2 missed our pass mark (0.2 eV and 25%, with differences under 50% off and 85% right in sign). Trends between faces are barely tested. No measured case had a halogen, a precursor or a large ligand, or was on Mo or a compound.", "That check is of clean faces. Among spectators only two values were checked, water's binding among O on Ru and CO's barrier to burning among O on Rh (with 0.44 of a layer, against the measured 0.5), and the mean absolute error was 0.18 eV (20% of the mean size) in rev-vdW-DF2, 0.33 (37%) in r²SCAN+rVV10, 0.18 (21%) in optB88-vdW and 0.27 (30%) in RPBE. These are too few for a pass.", "A lower arrangement may exist. A fragment that is no step's reactant has seldom had such a start.", "Of 161 random states and tops on covered faces, a search twice as long from another seed found one lower by over 0.1 eV for 29 (18%), by 1.12 eV at most, and only a higher one for 25. It found one for 1 of the 2 that had none.", "In 14 random cases with no spin in the narrower cells, VASP's r²SCAN+rVV10 gave the saddles' heights over their two ends within 0.008 eV of this program's on average (1.0% of their mean size), and 0.04 eV at worst."], "search": "The learned potential PET-MAD relaxed 56 starts, and then 48 changes to the lowest. Another learned potential relaxed the lowest again. DFT relaxed 3 of the proposed structures.", "reaction": "H2O(g) → O* + H2(g)", "its_energy_eV": {"covered": {"r²SCAN+rVV10": -2.46, "optB88-vdW": -2.35, "RPBE": -1.92, "signs": "agree"}, "clean": {"rev-vdW-DF2": -0.89, "r²SCAN+rVV10": -0.9, "optB88-vdW": -1.02, "RPBE": -0.46}}, "rise_from_the_clean_face_eV": {"r²SCAN+rVV10": -1.56, "optB88-vdW": -1.33, "RPBE": -1.45, "signs": "agree"}, "in_rev-vdW-DF2": {"bonded": "O to 2 Si", "bonded_on_the_clean_face": "O to 1 Mo and 2 Si", "bonds_to_the_slab_Å": {"O1–Si(s)": [1.68, 1.69]}, "bader_charge_e": -1.64, "work_function_eV": {"the_layer_alone": 4.96, "with_it": 5.09}, "wavenumbers_cm-1": "249 617 624", "to_the_nearest_spectators_Å": ["O1–O(l) 2.66", "O1–O(l) 2.79", "O1–O(l) 4.51"], "structure_Å": "O1 0.00 0.00 0.76; Si(s) -0.54 -1.44 0.09; Si(s) -0.40 0.98 -0.56; O(l) 0.92 -2.34 -0.09; O(l) -1.67 -2.22 1.06; O(l) 4.29 0.99 -0.21"}, "notes_on_the_results": {"doubts": ["O*, with the layer, moves an atom of the slab by about 1.57 Å, so it doesn't simply lie on the face as that was cut."]}, "run_times": ["a search for a fragment's layers with the learned potential PET-MAD (105 atoms): 2,355 s on 16 vCPUs (AMD EPYC).", "anneals by molecular dynamics, and relaxations with a learned potential, and not DFT (93 atoms): 99 s on one shared H100.", "relaxations with a learned potential, and not DFT, 2 runs (93 to 94 atoms): 1 to 2 s each on one shared H100.", "rev-vdW-DF2 relaxation of a slab in our DFT code, 8 runs (93 to 94 atoms): 51 to 144 s each on 16 vCPUs (AMD EPYC).", "rev-vdW-DF2 single point on a slab in our DFT code, with a search for lower electronic states, 6 runs (93 to 94 atoms): 26 to 813 s each on 16 vCPUs (AMD EPYC, Intel Xeon).", "a search for a fragment's poses with the learned potential PET-MAD (85 atoms): 87 s on 16 vCPUs (AMD EPYC).", "a search for a fragment's poses among spectators with the learned potential PET-MAD (94 atoms): 422 s on 16 vCPUs (AMD EPYC).", "r²SCAN+rVV10 single point on a slab in our DFT code, with a search for lower electronic states, 3 runs (93 to 94 atoms): 106 to 126 s each on 16 vCPUs (AMD EPYC).", "optB88-vdW single point on a slab in our DFT code, with a search for lower electronic states, 3 runs (93 to 94 atoms): 32 to 68 s each on 16 vCPUs (AMD EPYC, Intel Xeon).", "RPBE single point on a slab in our DFT code, with a search for lower electronic states, 3 runs (93 to 94 atoms): 41 to 45 s each on 16 vCPUs (AMD EPYC, Intel Xeon).", "rev-vdW-DF2 force constants of an adsorbate by finite differences in our DFT code (94 atoms): 98 s on 16 vCPUs (AMD EPYC)."]}